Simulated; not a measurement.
{"formula": "Ni8Ge", "space_group": "I4/mmm", "property": "magnetic moments under pressure", "method": {"name": "r²SCAN, from cells of slightly less and more volume with the shape and atoms relaxed, at 0 K", "program": "dft", "known_error": "In our tests of r²SCAN on three strongly magnetic metals, the net moment's fall with pressure was within 12% of the measured one in two of them, but three times too small in YFe₂, and in 29 crystals whose d ln m/d ln V was 1 or more, another meta-GGA found no magnetic order in half, and typically differed by a factor of two in the rest."}, "notes": ["The remaining notes are on the crystal's structure and ground state.", "r²SCAN can give a metal moments that are too large, or that the real one lacks, and can choose the wrong order."], "values": {"log_moment_slope_with_log_volume": 2.46, "hydrostatic_bulk_modulus_GPa": 206}, "structure": {"cell": {"a": 7.414, "c": 3.525}, "sites": [["Ni", "8h", 0.3329, 0.3329, 0], ["Ni", "8i", 0.3353, 0, 0], ["Ge", "2a", 0, 0, 0]], "relaxed_in": "r²SCAN", "starting_structure": "a calculated one from the Alexandria database"}, "ground_state": {"method": "r²SCAN", "program": "dft", "energy_above_hull_meV_per_atom": 35, "magnetic_order": "ferromagnetic"}, "notes_on_the_results": {"notes": ["With 2% less and more volume (steps of 0.02 in ln V), and the shape and atoms relaxed, in the same magnetic order, the pressure changes by +4.29 and −3.95 GPa, which is a bulk modulus of 206 GPa. Each 1% of volume changes a by 0.35% and c by 0.31%.", "The integral of the spin density's size, which is 0.58 μB per atom, changes by −5.55% when squeezed and by +4.27% when stretched, so d ln m/d ln V is 2.46. The net moment changes by −0.244 and +0.180 μB per formula unit."]}, "run_times": {"this_property": ["r²SCAN relaxation in a fixed cell, 5 runs (9 atoms, 1,029 k-points, spin-polarised): from 15 s (1 step) to 28 s (3 steps) on 16 vCPUs (AMD EPYC), summing to 1.8 min."]}}